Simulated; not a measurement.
{"formula": "V2Rh5Ir", "space_group": "Amm2", "property": "optical response and colour of a metal", "method": {"name": "r²SCAN", "program": "dft", "known_error": "In our tests on 21 metals, its reflectance near 633 nm missed the measured one by 4 percentage points in the median, but by 19 to 28 in copper, TiN and AuAl₂, and in an earlier test by 38 in VN."}, "notes": ["The spectrum is that of independent particles, without local fields or spin–orbit coupling. The free electrons' damping isn't calculated, but taken as 0.1 eV. The transitions between bands are smeared by 0.1 eV, and their lifetimes, which would smooth peaks and dips, are left out.", "A reflectance is a flat surface's at normal incidence, and the colour is that of its mirror reflection in daylight. They and ε are means over polarisations. The film is free-standing and has that mean ε, and the sunlight is AM1.5G. The sphere is far smaller than the wavelength, and a value for a range is a mean over photon energy.", "The lowest plasmon is taken as the first energy at which ε₁ rises through zero with an ε₂ under 2, or under 5 if that zero is sharp. The strongest peak of energy loss can lie far higher. Over 8 eV ε₁ often grazes zero, so the plasmon can be many eV wide, and another zero could have counted. Its energy hasn't been tested against measurement."], "values": {"unscreened_plasma_energy_of_free_electrons_eV": 4.97, "least_unscreened_plasma_energy_over_polarisations_eV": 4.87, "polarisation_of_plasmon_and_onset": "none, as they are those of the mean ε", "lowest_plasmon_eV": 10.28, "interband_onset_eV": null, "reflectance_percent": {"450 nm": 73, "550 nm": 73, "633 nm": 71, "650 nm": 70}, "permittivity_at_633_nm": {"ε1": 4.1, "ε2": 69}, "interband_ε2": {"0.5 eV": 56, "0.75 eV": 48, "1 eV": 41, "1.25 eV": 45, "1.5 eV": 61, "2 eV": 68, "3 eV": 29, "5 eV": 8.0}, "colour_CIELAB": {"L*": 88, "a*": -1, "b*": 0, "C*": 1}, "sunlight_absorbed_by_an_opaque_piece_percent": 31, "daylight_through_a_10_nm_film_percent": 5, "width_of_hyperbolic_range_eV": 0.0, "absorption_of_a_small_sphere_in_water_um2_per_um3": {"400 to 700 nm": 5.3, "700 to 1350 nm": 2.0}, "mean_interband_ε2_from_800_to_2500_nm": 49}, "structure": {"cell": {"a": 4.289, "b": 5.375, "c": 9.349}, "sites": [["V", "2a", 0, 0, 0], ["V", "2b", 0.5, 0, 0.3357], ["Rh", "2a", 0, 0, 0.5], ["Rh", "4d", 0, 0.2482, 0.2511], ["Rh", "4e", 0.5, 0.2493, 0.0844], ["Ir", "2b", 0.5, 0, 0.8355]], "relaxed_in": "r²SCAN", "starting_structure": "a calculated one from the Open Quantum Materials Database"}, "ground_state": {"method": "r²SCAN", "program": "dft", "energy_above_hull_meV_per_atom": 0, "magnetic_order": "none"}, "notes_on_the_results": {"notes": ["The free electrons' plasma energy is 4.97 eV (5.2 along a, 4.9 along b and 4.9 along c). The mean ε₁ first rises through zero at 0.78 eV, but with an ε₂ of 51 that is too damped to count as a plasmon. The lowest zero that is sharp, or has little loss, is the plasmon at 10.28 eV.", "Up to 8 eV, the mean ε₂ of the transitions between bands has a local peak of 69 at 1.9 eV. It is already over 1 at 0.3 eV, the lowest energy that is looked at, so no onset is given. A clear window, in which it stays under 1 just above the plasmon, is looked for only where the plasmon lies under 5 eV.", "At 633 nm, by axis, ε is −5.3 + 78i along a, 9.4 + 65i along b and 8.3 + 65i along c. Depending on the polarisation, it reflects 74% along a, 69% along b and 69% along c, a contrast of 5 points.", "The absorption of a small sphere of it in water has no strong, clear peak between 0.5 and 5 eV, but rises to 46 μm² per μm³ by 5 eV. The sphere's plasmon needs ε₁ near −3.5 and a small ε₂.", "From 0.64 eV to 0.82 eV, ε₁ is negative for one polarisation and positive for another, and that is the widest of several such stretches. But to count as hyperbolic it has to be larger in size than ε₂ in both, and no such range is 0.05 eV wide. Within that stretch it comes nearest at 0.78 eV, where ε is 2.2 + 37i along a, 1.7 + 57i along b and −3.1 + 57i along c."]}, "run_times": {"this_property": ["r²SCAN single point with independent-particle optics (8 atoms, 576 k-points, 288-point k-mesh for the optics, 140 bands, k·p interpolation between the k-points): 2.4 min on 4 vCPUs (AMD EPYC)."]}}